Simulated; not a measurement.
{"formula": "Cd2SeS", "space_group": "P3m1", "property": "self-trapping of a carrier as a small polaron", "of": {"carrier": "hole"}, "method": {"name": "r²SCAN+rVV10 supercell at one k-point, searched from several distortions in PBEsol, with the carrier's self-interaction avoided by taking its energy from an orbital of the distorted, neutral cell and its forces from a run with a twentieth of it", "program": "VASP 6.6.1, with our DFT code for the permittivities", "known_error": "In 34 cases in oxides and halides, of which only three were free holes, it agreed with measurement on whether a carrier traps itself."}, "notes": ["The remaining notes are on the crystal's structure and ground state.", "The gap in r²SCAN+rVV10 is typically 20 to 30% too narrow, by our tests."], "values": {"trapping_energy_eV": 0.0}, "structure": {"cell": {"a": 4.227, "c": 6.896}, "sites": [["Cd", "1a", 0, 0, 0], ["Cd", "1b", "1/3", "2/3", 0.4787], ["Se", "1a", 0, 0, 0.6162], ["S", "1b", "1/3", "2/3", 0.111]], "relaxed_in": "r²SCAN+rVV10", "starting_structure": "a calculated one from the Materials Project"}, "ground_state": {"method": "r²SCAN+rVV10", "program": "our DFT code", "energy_above_hull_meV_per_atom": 7, "magnetic_order": "none"}, "notes_on_the_results": {"notes": ["The supercell has 48 atoms, and its images lie 10.9 Å apart. In that cell, at one mean-value k-point, away from Γ, VASP relaxed five starting distortions with PBEsol, in which none bound the hole, and then the likeliest of them with r²SCAN+rVV10. In r²SCAN+rVV10, at that k-point, the undistorted cell's highest filled orbital is 63% on Se, 20% on Cd and 17% on S, counting only what lies within spheres about the atoms.", "No self-trapped hole was found. From the likeliest starting structure it spread too far to count as localised in both functionals, even when the forces that it exerts on the atoms were artificially increased. So the trapping energy is given as 0. A large polaron, wider than the cell, isn't ruled out.", "A starting distortion around a single atom was calculated for Se, Cd and S. The valence-band top is mixed with Cd's 4d levels, which r²SCAN+rVV10 puts too high. That favours a free hole, so a hole that would trap itself may have been missed."]}, "run_times": {"this_property": ["Our DFT code, r²SCAN single point, 2 runs (4 atoms): 7 s (144 k-points) and 11 s (450 k-points) on 4 vCPUs (AMD EPYC).", "Our DFT code, r²SCAN single point with band energies, 2 runs (4 atoms, 144 k-points): 7 s (bands at 3 k-points) and 10 s (bands at 69 k-points) on 4 vCPUs (AMD EPYC).", "Our DFT code, r²SCAN DFPT Γ-point phonons, permittivity and Born charges with their ground state (4 atoms, 243 k-points, further k-points of its own for the field's response): 39 s on 16 vCPUs (AMD EPYC)."]}}